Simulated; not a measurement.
{"formula": "Li2LaCeO2Se2", "space_group": "P4mm", "property": "orbital make-up of the electronic states", "method": {"name": "r²SCAN, with Löwdin's projections of the states", "program": "our DFT code", "known_error": "In our tests on 61 crystals, our DFT code and VASP agreed within 0.05 eV on a centre and 1 point on a share nine times in ten, but another choice of orbitals often changes a share by 10 to 60% of itself, and typically moves a centre by 0.1 eV, or by 0.3 for an early metal's d and 0.7 for a metal's p."}, "notes": ["Our DFT code projects the states on free atoms' orbitals, made orthogonal by Löwdin's method, and our own script averages over energy, so counts and shares are approximate.", "A shell's centre is the mean energy of the middle 80% of its filled states, over all its element's atoms, and its marks are the means around their 10% and 90% points. Its count includes its share of the bonds, so a formally empty shell has one too.", "What a shell has below the lowest energy that is counted, as in the 2s bands of N, O and F, is left out, so its count can be short.", "Energies are from the valence-band top, and states are counted down to −12 eV. A shell may have gaps between its marks, so its centre is a mean and needn't be a level. Weight in a distant band can pull a mark far out, and the centre too.", "The shares of the highest filled and the lowest empty state are means over any states that are degenerate with them. Those within 0.3 eV can differ, since a flatter band nearby can outweigh that state.", "The rest of the states lies in shells that aren't named, such as most elements' outer s, or in no orbital, as between the atoms. Most metals' empty p shells aren't projected on, so their neighbours' counts and shares take in part of that weight.", "The d shells of La and Ce are wide enough to take in part of the neighbours' states, so their weight in the filled states can be too high.", "The f shell of La is empty in the free atom, so its count is mixed in from other states, and its weight in the filled states depends much on the projection.", "These states are calculated without spin–orbit coupling, which would split Ce 4f and Se 4p.", "The remaining notes are on the crystal's structure and ground state.", "r²SCAN leaves the 4f electron of trivalent Ce at the Fermi level, which can make an insulator a metal. A partly filled 4f shell has several states in r²SCAN, and a calculation can end in one that is up to 0.1 eV per atom above the lowest.", "r²SCAN can choose the wrong magnetic order, or give one to a crystal that really has none."], "caution": "The crystal's structure or ground state is in some doubt; see the notes after the results.", "values": {"filled_shells": {"La 5d": {"electrons_per_atom": 1.2, "centre_eV": -4.85, "lower_mark_eV": -5.5, "upper_mark_eV": -3.5}, "La 4f": {"electrons_per_atom": 0.2, "centre_eV": -4.05, "lower_mark_eV": -5.2, "upper_mark_eV": -2.8}, "Ce 5d": {"electrons_per_atom": 1.2, "centre_eV": -4.84, "lower_mark_eV": -5.5, "upper_mark_eV": -3.4}, "Ce 4f": {"electrons_per_atom": 1.2, "centre_eV": -0.5, "lower_mark_eV": -4.1, "upper_mark_eV": 0.0}, "O 2p": {"electrons_per_atom": 4.7, "centre_eV": -4.68, "lower_mark_eV": -5.4, "upper_mark_eV": -3.6}, "Se 4p": {"electrons_per_atom": 5.1, "centre_eV": -3.47, "lower_mark_eV": -4.7, "upper_mark_eV": -2.6}}, "shares_within_0.3_eV_of_the_valence_band_top_percent": {"Ce 4f": 97, "Ce 5d": 1, "O 2p": 1, "Se 4p": 1}, "shares_within_0.3_eV_of_the_conduction_band_bottom_percent": {"Ce 4f": 92, "Ce 5d": 4, "La 5d": 1, "O 2p": 1, "La 4f": 1, "Se 4p": 1, "the rest": 1}, "shares_of_the_highest_filled_state_percent": {"Ce 4f": 96, "O 2p": 2, "Ce 5d": 1, "Se 4p": 1}, "shares_of_the_lowest_empty_state_percent": {"Ce 4f": 82, "Ce 5d": 12, "La 5d": 2, "La 4f": 1, "O 2p": 1, "the rest": 3}}, "structure": {"cell": {"a": 4.072, "c": 9.053}, "sites": [["Li", "2c", 0.5, 0, 0], ["La", "1a", 0, 0, 0.3679], ["Ce", "1b", 0.5, 0.5, 0.6347], ["O", "2c", 0.5, 0, 0.5037], ["Se", "1a", 0, 0, 0.8306], ["Se", "1b", 0.5, 0.5, 0.1714]], "relaxed_in": "r²SCAN", "starting_structure": "a calculated one from the Open Quantum Materials Database"}, "ground_state": {"method": "r²SCAN", "program": "our DFT code", "energy_above_hull_meV_per_atom": 0, "magnetic_order": "antiferromagnetic", "kind_of_order_is_decided_in_this_method": false}, "notes_on_the_results": {"notes": ["The remaining notes are on the crystal's structure and ground state.", "The magnetic order is undecided, since the states that were compared may fill their orbitals differently.", "In its magnetic order, a distortion shifts atoms by up to 0.01 Å, which is averaged out in the structure that is given.", "Beside the open 4f shell of trivalent Ce, the gap in r²SCAN usually opens at the 4f levels, and one of this size was typically a third of HSE06's in our tests."]}, "run_times": {"this_property": ["Our DFT code, r²SCAN single point with density of states (32 atoms, 4×4×4 k-mesh, 384-point k-mesh for the density of states, spin-polarised): 12 min on 32 vCPUs (Intel Xeon)."]}}